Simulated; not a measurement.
{"formula": "AgGaSiO4", "space_group": "I-4", "property": "Seebeck coefficient against doping and temperature", "of": {"carriers": "electrons"}, "method": {"name": "Boltzmann equation at a constant relaxation time, on r²SCAN's bands with spin–orbit coupling", "program": "The DFT code and BoltzTraP2 26.3.1", "known_error": "In our only tests with gaps over 1 eV in r²SCAN, on three oxides and TiCoSb, whose gaps reach 2.2 eV, it fell short of all 14 measured coefficients, typically by a third."}, "notes": ["BoltzTraP2 interpolated the bands from 156 k-points that symmetry leaves distinct, and misses further points near the edges by about 1 meV.", "Each mass is that of one parabolic band with as many electrons and the same conductivity or Seebeck coefficient.", "The values without an axis are for grains of all orientations side by side.", "While one sign of carrier conducts, the coefficient depends on how the relaxation time changes with energy, and not on its length. The second set of values has scattering in proportion to the density of states, which in doped crystals missed measurements by more, nearly always falling short, and sometimes had the wrong sign.", "The highest power factor is sought among the dopings of 10¹⁷ to 10²¹ per cm³ that give the coefficient the carriers' own sign, and leave the Fermi level within 0.5 eV of the gap.", "Doping only moves the Fermi level in the static crystal's bands, which is crude at 10²¹ per cm³. Phonon drag and polarons are left out, and whether the crystal can be so doped or so heated isn't calculated.", "The remaining notes are on the crystal's structure and ground state.", "r²SCAN puts Cu's and Ag's filled d levels too high, so such a compound's gap is typically 0.8 to 1.5 eV too narrow, and can close."], "caution": "Some of these results are doubtful; see the notes after them.", "structure": {"cell": {"a": 5.064, "c": 7.623}, "sites": [["Ag", "2a", 0, 0, 0], ["Ga", "2b", 0, 0, 0.5], ["Si", "2c", 0, 0.5, 0.25], ["O", "8g", 0.1366, 0.2705, 0.369]], "relaxed_in": "r²SCAN", "starting_structure": "a calculated one from the Alexandria database"}, "values": {"net_doping_per_cm3": [1e+18, 1e+19, 1e+20, 1e+21], "seebeck_coefficient_microvolt_per_K": {"300 K": [-376, -188, -56, null], "600 K": [-466, -272, -105, null], "900 K": [-520, -324, -145, null]}, "seebeck_coefficient_with_scattering_by_density_of_states_microvolt_per_K": {"300 K": [-327, -147, -35, null], "600 K": [-417, -225, -71, null], "900 K": [-470, -274, -103, null]}, "seebeck_coefficient_by_axis_microvolt_per_K": {"a": {"300 K": [-376, -188, -56, null], "600 K": [-466, -272, -105, null], "900 K": [-520, -324, -145, null]}, "c": {"300 K": [-376, -188, -56, null], "600 K": [-466, -272, -105, null], "900 K": [-520, -324, -145, null]}}, "conductivity_over_relaxation_time_1e18_per_ohm_m_s": {"300 K": [0.069, 0.69, 6.5, null], "600 K": [0.067, 0.67, 6.4, null], "900 K": [0.065, 0.65, 6.3, null]}, "conductivity_over_relaxation_time_by_axis_1e18_per_ohm_m_s": {"a": {"300 K": [0.07, 0.69, 6.6, null], "600 K": [0.068, 0.67, 6.5, null], "900 K": [0.066, 0.66, 6.3, null]}, "c": {"300 K": [0.068, 0.67, 6.4, null], "600 K": [0.066, 0.65, 6.3, null], "900 K": [0.064, 0.64, 6.1, null]}}, "fermi_level_above_the_conduction_band_bottom_eV": {"300 K": [-0.05, 0.02, 0.19, null], "600 K": [-0.15, -0.02, 0.17, null], "900 K": [-0.28, -0.09, 0.15, null]}, "conductivity_mass_in_electron_masses": {"300 K": [0.41, 0.41, 0.43, null], "600 K": [0.42, 0.42, 0.44, null], "900 K": [0.43, 0.43, 0.45, null]}, "seebeck_mass_in_electron_masses": {"300 K": [0.4, 0.4, 0.41, null], "600 K": [0.4, 0.41, 0.41, null], "900 K": [0.41, 0.41, 0.42, null]}, "highest_power_factor_over_relaxation_time_1e10_W_per_m_K2_s": {"300 K": 2.6, "600 K": 7.3, "900 K": 13}, "doping_at_that_power_factor_per_cm3": {"300 K": 2e+19, "600 K": 6e+19, "900 K": 1e+20}, "seebeck_coefficient_at_that_power_factor_microvolt_per_K": {"300 K": -134, "600 K": -133, "900 K": -135}, "gap_of_these_bands_eV": 2.2}, "ground_state": {"method": "r²SCAN", "program": "dft", "energy_above_hull_meV_per_atom": 48, "magnetic_order": "none"}, "notes_on_the_results": {"notes": ["The bands have a gap of 2.20 eV, against a gap of 2.26 eV without spin–orbit coupling.", "Within 0.3 eV of their bottom, the conduction bands have minima at Γ (one valley).", "A null Seebeck coefficient at one doping is where the Fermi level would lie over 0.5 eV beyond the gap, which wasn't calculated."]}, "run_times": {"this_property": ["r²SCAN+SOC single point with band energies, 2 runs (7 atoms, 5×5×5 k-mesh): 13 s (bands at 67 k-points) and 15 s (bands at 108 k-points) on 16 vCPUs (Intel Xeon).", "r²SCAN+SOC single point with band energies (7 atoms, 5×5×5 k-mesh, bands at 21 k-points): 20 s on 4 vCPUs (Intel Xeon).", "BoltzTraP2, band interpolation and Boltzmann transport (7 atoms, 10 bands, 156 irreducible k-points): 9 s on 4 vCPUs (AMD EPYC).", "BoltzTraP2, band interpolation and search for valleys (7 atoms, 10 bands, 156 irreducible k-points): 5 s on 4 vCPUs (AMD EPYC).", "Together these used 9.7 vCPU-minutes."]}}